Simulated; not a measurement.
{"formula": "Rb2Te2", "space_group": "P-62m", "property": "relaxed structure and formation energy", "method": {"name": "r²SCAN+rVV10", "program": "dft", "known_error": "On compounds with a large volume per atom in our tests, it missed measured formation enthalpies by 0.06 eV per atom and volumes by 1.7% on average. Its competing phases and elements may have used one too. Put on one zero, their energies agreed within 0.13 meV per atom in nine of ten, but about one magnetic run in fifty ended in another state."}, "notes": ["A learned potential took the relaxation's first steps, and DFT finished it. No distortion of lower symmetry was looked for, except any that an order of spins or orbitals brings, so the crystal may be unstable against one.", "The values with spin–orbit coupling rest on a further run, with no atom moved. All the others leave it out.", "The hull is built from a list of measured and predicted phases of these elements, in the same method. Most of those were relaxed by a learned potential and then loosely by DFT, which in a few left the potential's cell as it was.", "A label such as Rb1 counts that element's sites, in the structure's order.", "The formation energy is relative to bcc Rb and trigonal Te.", "A real form can lie above another if it is made at high pressure or temperature. DFT can also misrank two forms, as r²SCAN puts rutile above anatase, and hcp Co above bcc.", "Without spin–orbit coupling, a narrow gap in r²SCAN+rVV10 of a compound of Sb, Te, Hg or Tl can be too wide as well as too narrow.", "With spin–orbit coupling a gap in r²SCAN+rVV10 is usually too narrow, so it needn't be nearer the real one than the gap without."], "caution": "Some of these results are doubtful; see the notes after them.", "values": {"formation_energy_eV_per_atom": -1.002, "energy_above_hull_meV_per_atom": 31, "cohesive_energy_eV_per_atom": 2.67, "band_gap_eV": 0.7, "gap_is_direct": false, "least_direct_gap_eV": 1.23, "density_g_per_cm3": 3.79, "volume_Å3_per_atom": 46.63, "magnetic_order": "none", "formation_energy_with_spin_orbit_eV_per_atom": -0.997, "band_gap_with_spin_orbit_eV": 0.47, "least_direct_gap_with_spin_orbit_eV": 1.04, "dimensions_of_bonding": 3, "is_polar": false, "nearest_neighbours_Å": {"Te–Te": 2.79, "Rb–Te": 3.66}, "neighbours": {"Rb1": "6 Te (4 at 3.66 and 2 at 3.69 Å)", "Rb2": "6 Te (2 at 3.71 and 4 at 3.75 Å)", "Te1": "1 Te at 2.79 Å and 6 Rb (3 at 3.69 and 3 at 3.71 Å)", "Te2": "1 Te at 2.81 Å and 6 Rb (3 at 3.66 and 3 at 3.75 Å)"}, "lowest_mixture_of_other_formulas": [{"formula": "Rb2Te3", "space_group": "Pnma", "share_of_atoms": 0.556, "formation_energy_eV_per_atom": -0.872, "structure_is_from": "the Materials Project"}, {"formula": "Rb5Te3", "space_group": "I4/m", "share_of_atoms": 0.444, "formation_energy_eV_per_atom": -1.175, "structure_is_by_analogy": true}], "energy_above_that_mixture_meV_per_atom": 5}, "structure": {"cell": {"a": 9.911, "c": 6.579}, "sites": [["Rb", "3f", 0.3192, 0, 0], ["Rb", "3g", 0.6531, 0, 0.5], ["Te", "2e", 0, 0, 0.2876], ["Te", "4h", "1/3", "2/3", 0.2135]], "relaxed_in": "r²SCAN+rVV10", "before_relaxation": {"source": "a calculated one from the Materials Project", "space_group": "P-62m", "cell": {"a": 9.99, "c": 6.728}, "sites": [["Rb", "3f", 0.3173, 0, 0], ["Rb", "3g", 0.6523, 0, 0.5], ["Te", "2e", 0, 0, 0.2922], ["Te", "4h", "1/3", "2/3", 0.2086]]}}, "notes_on_the_results": {"notes": ["With a gap as narrow as this crystal's, r²SCAN+rVV10 can put the wrong valley lowest, as it does in Ge.", "The crystal lies 31 meV per atom above another structure of this formula, one from the Materials Project in space group Pbam. That structure has a formation energy of −1.033 eV per atom and 38.6 Å³ per atom, and is listed with 8 atoms in its primitive cell. On its own mesh of k-points, that structure's gap is 1.2 eV in r²SCAN+rVV10. The Materials Project or the COD lists a sample in that space group.", "The relaxed crystal is itself among the listed phases, one from the Materials Project, and the Materials Project or the COD lists a sample in its space group.", "No moments survive from a start with parallel spins.", "The band gap is indirect, from Γ to A. The least direct gap lies at A."]}, "run_times": {"relaxation_and_ground_state": ["r²SCAN+rVV10 single point, 2 runs (12 atoms, 36 k-points): 23 s and 34 s (spin-polarised) on 4 vCPUs (AMD EPYC).", "r²SCAN+rVV10 relaxation, 2 runs (12 atoms): 14 s (45 k-points, 6 steps) and 21 s (96 k-points, 5 steps) on 16 vCPUs (AMD EPYC).", "r²SCAN+rVV10 single point with band energies (12 atoms, 80 k-points, bands at 35 k-points): 15 s on 16 vCPUs (AMD EPYC).", "r²SCAN+rVV10 single point with band energies (12 atoms, 80 k-points, bands at 6 k-points): 25 s on 4 vCPUs (AMD EPYC).", "r²SCAN+rVV10+SOC single point with band energies, 2 runs (12 atoms, 36 k-points): 21 s (with a search for the band edges over many further k-points) and 28 s (bands at 8 k-points) on 16 vCPUs (AMD EPYC).", "Together these used 32 vCPU-minutes."]}}